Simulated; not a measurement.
{"formula": "Ca2PuZrN4", "space_group": "P2/m", "property": "relaxed structure and formation energy", "method": {"name": "r²SCAN", "program": "dft", "known_error": "On compounds of Pa to Cm in our tests, with or without rVV10, it missed over 50 measured formation enthalpies by 0.07 to 0.08 eV per atom and 147 volumes by 2.2% on average."}, "notes": ["A learned potential took the relaxation's first steps, and DFT finished it. No distortion of lower symmetry was looked for, except any that an order of spins or orbitals brings, so the crystal may be unstable against one.", "The values with spin–orbit coupling rest on a further run, with no atom moved and the spins started along c. All the others leave it out. With Pa to Cm we haven't tested the coupling's effect on the formation energy against measurement, and it can differ much between functionals and between programs.", "The hull is built from a list of measured and predicted phases of these elements, in the same method. Most of those were relaxed by a learned potential and then loosely by DFT, which in a few left the potential's cell as it was.", "In our tests the cohesive energies of 22 transition metals missed by 0.4 eV per atom on average, and a compound carries its elements' errors in proportion.", "In our tests the cohesive energies of Th to Cm missed by up to 1 eV per atom.", "The density takes Pu's mass number as 244.", "A label such as Ca1 counts that element's sites, in the structure's order.", "Through its 6 N, Ca1 shares edges with 6 Ca, 4 Pu and 2 Zr, and corners with 6 Zr. Through its 6 N, Ca2 shares edges with 6 Ca, 2 Pu and 4 Zr, and corners with 6 Pu. Through its 6 N, Pu shares edges with 6 Ca, 2 Pu and 4 Zr, and corners with 6 Ca. Through its 6 N, Zr shares edges with 6 Ca, 4 Pu and 2 Zr, and corners with 6 Ca.", "Our list of phases has no other structure of this formula, so none was compared.", "A partly filled 5f shell has several states in r²SCAN, and a calculation can end in one that is up to 0.1 eV per atom above the lowest, with another gap and another ranking of the magnetic orders.", "The moments on plutonium are the spins alone, without the orbital moment, which opposes the spin and is usually as large or larger. The real moments on plutonium, and their order, may be quite different, or they may vanish.", "Plutonium has no stable isotope, so this crystal is radioactive.", "Its two gaps alone don't show whether spin–orbit coupling has inverted the bands.", "With spin–orbit coupling a gap in r²SCAN is usually too narrow, unless the bands are inverted, so it needn't be nearer the real one than the gap without.", "r²SCAN can choose the wrong magnetic order, or give one to a crystal that really has none."], "caution": "Some of these results are doubtful; see the notes after them.", "values": {"formation_energy_eV_per_atom": -1.599, "energy_above_hull_meV_per_atom": 8, "cohesive_energy_eV_per_atom": 5.63, "band_gap_eV": 0.49, "gap_is_direct": false, "least_direct_gap_eV": 0.55, "density_g_per_cm3": 6.92, "volume_Å3_per_atom": 14.15, "magnetic_order": "antiferromagnetic", "kind_of_order_is_decided_in_this_method": false, "net_moment_μB_per_formula_unit": 0.0, "formation_energy_with_spin_orbit_eV_per_atom": -1.618, "band_gap_with_spin_orbit_eV": 0.27, "dimensions_of_bonding": 3, "is_polar": false, "nearest_neighbours_Å": {"Zr–N": 2.27, "Pu–N": 2.34, "Ca–N": 2.5}, "neighbours": {"Ca1": "6 N (4 at 2.55 and 2 at 2.58 Å) [CaN₆ octahedron, angles 84 to 96°]", "Ca2": "6 N (2 at 2.50 and 4 at 2.51 Å) [CaN₆ octahedron, angles 83 to 97°]", "Pu": "6 N (4 at 2.34 and 2 at 2.35 Å), 2 Pu at 3.40 Å and 4 Zr at 3.41 Å [PuN₆ octahedron, angles 84 to 96°]", "Zr": "6 N (2 at 2.27 and 4 at 2.30 Å), 2 Zr at 3.40 Å and 4 Pu at 3.41 Å [ZrN₆ octahedron, angles 85 to 95°]", "N1": "1 Zr at 2.27 Å, 2 Pu at 2.34 Å and 3 Ca (2 at 2.51 and 1 at 2.58 Å)", "N2": "2 Zr at 2.30 Å, 1 Pu at 2.35 Å and 3 Ca (1 at 2.50 and 2 at 2.55 Å)"}, "shortest_distances_of_other_pairs_Å": {"Ca–Ca": 3.4, "Ca–Pu": 3.43, "Ca–Zr": 3.43}, "lowest_mixture_of_other_formulas": [{"formula": "CaPuN2", "space_group": "R-3m", "share_of_atoms": 0.5, "formation_energy_eV_per_atom": -1.448, "structure_is_from": "Alexandria"}, {"formula": "CaZrN2", "space_group": "R-3m", "share_of_atoms": 0.5, "formation_energy_eV_per_atom": -1.767, "structure_is_from": "the Materials Project"}], "energy_above_that_mixture_meV_per_atom": 8}, "structure": {"cell": {"a": 5.907, "b": 3.401, "c": 5.966, "beta": 109.19}, "sites": [["Ca", "1a", 0, 0, 0], ["Ca", "1e", 0.5, 0.5, 0], ["Pu", "1f", 0, 0.5, 0.5], ["Zr", "1g", 0.5, 0, 0.5], ["N", "2m", 0.2483, 0, 0.7161], ["N", "2n", 0.2679, 0.5, 0.2823]], "relaxed_in": "r²SCAN", "before_relaxation": {"source": "a calculated one from the Alexandria database", "space_group": "P2/m", "cell": {"a": 5.889, "b": 3.414, "c": 5.973, "beta": 109.04}, "sites": [["Ca", "1a", 0, 0, 0], ["Ca", "1e", 0.5, 0.5, 0], ["Pu", "1f", 0, 0.5, 0.5], ["Zr", "1g", 0.5, 0, 0.5], ["N", "2m", 0.2431, 0, 0.7137], ["N", "2n", 0.263, 0.5, 0.2837]]}}, "notes_on_the_results": {"notes": ["The formation energy is relative to fcc Ca, distorted δ-Pu (not its usual form, antiferromagnetic in r²SCAN, unlike the real metal), ω-Zr (lower in r²SCAN than its usual form) and N₂ molecules.", "The magnetic order is undecided, since the lowest states are too close to rank with confidence.", "The gap depends on the order: in r²SCAN and on the same k-points, another state, with a net moment of 4.0 μB per formula unit, has no gap.", "Its gap is called direct or indirect in the zone of the magnetic cell, which is twice as large as the crystal's primitive cell and folds its bands. r²SCAN puts the filled 5f levels of plutonium too high and the empty ones too low, so the real gap may be much wider than r²SCAN's."]}, "run_times": {"relaxation_and_ground_state": ["The learned potential PET-OMat, first guess at the structure, which DFT may not use (8 atoms): 14 s on 4 vCPUs (AMD EPYC).", "r²SCAN single point, 8 runs (8 atoms, spin-polarised): from 43 s (80 k-points) to 81 s (288 k-points, light settings) on 4 vCPUs (Intel Xeon), summing to 9.6 min.", "r²SCAN single point, 12 runs (spin-polarised): from 15 s (16 atoms, 144 k-points, light settings) to 2.2 min (32 atoms, 72 k-points, light settings) on 16 vCPUs, summing to 8.6 min.", "r²SCAN relaxation (8 atoms, 336 k-points, spin-polarised, 7 steps): 66 s on 16 vCPUs (AMD EPYC).", "r²SCAN single point with band energies, 3 runs (16 atoms, spin-polarised): from 26 s (60 k-points, bands at 13 k-points) to 4.9 min (384 k-points, bands at 167 k-points) on 16 vCPUs (Intel Xeon), summing to 9.0 min.", "r²SCAN+SOC single point with band energies, 2 runs (16 atoms, 60 k-points): 4.7 min (bands at 13 k-points) and 18 min (with a search for the band edges over many further k-points) on 16 vCPUs (Intel Xeon).", "Together these used 12 vCPU-hours."]}}